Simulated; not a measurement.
{"subject": "MgZnO₂ with Ce on 6.25% of the Zn sites (1.3×10²¹ cm⁻³)", "series": ["Dopants on 6.25% of the Zn sites of MgZnO₂ (1.3×10²¹ cm⁻³)", "Ce on Zn in MgZnO₂"], "host": {"name": "MgZnO₂", "space_group": "Pmc2_1", "conventional_vectors_ang": {"a": [-3.265, 0.0, 0.0], "b": [0.0, 5.614, 0.0], "c": [0.0, 0.0, -5.153]}, "about": "Its lattice was relaxed beforehand in our DFT code, with r²SCAN. It's an ordered model of an alloy whose real crystals are usually disordered.", "conduction_edge_at": "Γ", "valence_edge_at": "Γ"}, "cell": {"about": "One neutral dopant in a periodic cell with the undoped lattice, so the dopants form an ordered array, all of them substitutional, with no pairs, clusters or compensating defects. It doesn't show whether so much can be dissolved, or how much of it would be active in a real sample. In particular, one neutral dopant can't form a negative DX centre by taking another's electron.", "formula": "Mg16Zn15O32Ce", "nearest_dopants_apart_ang": 10.0, "vectors_ang": [[6.529, 5.614, 5.153], [-6.529, -5.614, 5.153], [6.529, -5.614, -5.153]]}, "structure": {"method": "r²SCAN in VASP 6.6.1 (our patched build), on a k-mesh of 3×3×3, through Γ, with our own optimiser. PBEsol first relaxed 6 starts with no symmetry in a cell of 64 atoms: the dopant on its site, with its neighbours moved out or in, with a bond broken in either of two ways, and shaken. r²SCAN then relaxed the lowest few there, each with the symmetry that it nearly had, and the best once more with no symmetry and a bond stretched. That search was repeated in a cell of 32 atoms, where free electrons cost more, and its best form, if new, was tried too. A form with less symmetry is taken only if it's lower by about 0.03 eV. In r²SCAN, a dopant whose valence differs from the replaced atom's began with a moment, and unless one is given lost it, or was lower without it. A hybrid's own relaxation, which wasn't run, might trap a carrier that this leaves free.", "known_error": "The search can miss a lower form for a dopant with two or more spare electrons. ", "site": "Zn site, beside 4 O", "point_group": "m", "keeps_the_site's_symmetry": true, "dopant's_move_ang": 0.09, "bonds_ang": ["O 2.223", "O 2.223", "O 2.226", "O 2.274"], "moment_bohr_magnetons": 1.01, "the_replaced_atom's_bonds_ang": ["O 1.972", "O 1.983", "O 1.983", "O 1.991"], "atoms_near_the_dopant_ang": ["Ce 0.000 0.000 0.000", "O -1.824 -1.102 0.633", "O 1.824 -1.102 0.632", "O 0.000 2.149 0.580", "O 0.000 -0.047 -2.273", "O 0.000 -0.035 2.888", "Zn 0.000 1.955 2.584", "Mg -1.709 -1.008 2.606", "Mg 1.709 -1.008 2.606", "Zn 0.000 1.895 -2.747", "Zn 3.337 -0.033 -0.080", "Zn -3.337 -0.033 -0.080", "Mg -1.673 2.912 -0.078", "Mg 1.673 2.912 -0.078", "Mg -1.700 -2.924 -0.088", "Mg 1.700 -2.924 -0.088", "Mg -1.656 -0.969 -2.798", "Mg 1.656 -0.969 -2.798", "O 0.000 -3.692 0.490", "O 3.220 1.855 0.495", "O -3.220 1.856 0.495", "O 3.213 -0.048 -2.062", "O -3.213 -0.048 -2.062", "O -1.638 -2.785 -2.058", "O 1.638 -2.785 -2.058", "O -1.607 2.819 -2.043", "O 1.607 2.819 -2.043"]}, "lattice_strain": {"method": "r²SCAN in VASP 6.6.1 (our patched build): the doped cell's stress, less the undoped cell's and corrected for the plane waves' cutoff and the forces left on its atoms, over the host's stiffness. This is the strain that would free the cell, to first order, averaged over the dopant's orientations. It includes the free carriers' own effect. The bands below are at the undoped lattice, and the gap's further change is the undoped host's under this strain, in r²SCAN.", "known_error": "Against measured lattices, for 17 dopants in Si, Ge, diamond, GaAs, GaSb and two oxides, the median error in the strain over the dopants' density was 0.25 Å³, or 9%, with every sign right, which passed our check. In those oxides, Nb's in SrTiO₃ was 1% too large, and Sn's in In₂O₃ 37% too small. It has no layered host.", "mean_linear_strain_percent": 0.789, "by_axis_percent": {"along a": 0.673, "along b": 1.111, "along c": 0.583}, "linear_strain_over_the_dopants'_density_ang3": 5.96, "gap's_further_change_eV": -0.076}, "bands": {"method": "Each method is a self-consistent run in VASP 6.6.1 (our patched build) on the structure above, with a Gaussian smearing of 0.08 eV and no spin–orbit coupling. Our own script unfolds its orbitals by projecting them on the host's Bloch states. A doped cell's band edge is where most of the weight of the host's edge state has gone, so the dopant's own states may lie in the gap beyond it. Where the dopant splits degenerate states, an edge or valley is the mean of those that fold onto one k-point of the cell. Changes are from the same cell with no dopant, and an edge's own shift is against the mean potential at the cores of the host's atoms beyond the dopant's neighbours. A share on an atom is that of the weight within all the atoms' spheres. Carriers count as free where over half of their orbital (or 35%, if that gives a whole number of them) lies on the host's few states nearest the edge, or nearly all on its nearest dozen, and the edge itself holds some. Two filled orbitals that share one such state evenly count as one. The plane waves reach 430 eV, with the PAW files Ce_GW, Mg_GW, O_GW and Zn_GW. The undoped host's Fermi surface for that many carriers comes from fine k-meshes of its primitive cell, in the same method, at 0 K, and gives the rigid bands' values. The unfolded band's shift and slope at one pair of k-points then give the values with the dopant, and those with the same carriers in a uniform background in its place. Those points lie away from the array's Bragg planes, on HSE06's surface for the nearest of 0.5, 1, 2 or 3 carriers in the cell. An ordered array also slows an orbital just by mixing in the host's states that it folds nearby, as a random alloy wouldn't. So the slope is divided by that which the same mixture of up to 14 of the nearest would have in the rigid bands. The Fermi level and the edges keep the array's repulsion between those states, except among nearly level ones, whose mean is taken. The optical mass is ne²/ε₀ωp², with ωp unscreened, so a measured plasma edge lies lower by about √ε∞. It has no enhancement by phonons. None of these functionals has the carriers' dynamical screening, which narrows a real doped crystal's gap, and only the hybrid has part of their exchange. The absorption edge is the lowest vertical transition that the carriers don't block, whether or not it's allowed, with no excitons or band tails. The band that holds no carriers is taken to shift as its edge does. The array folds host states near the conduction edge onto each other, and the dopant's self-consistent potential mixes them. The scattering potential is the root-mean-square matrix element between those that first become nearly level, about 1.26 eV from the edge and 0.74 Å⁻¹ apart, times the cell's volume. Where a second band is nearly level at the same wavevector, the mean includes the element with it too, which may be zero by symmetry. In the Born approximation the rate of scattering between them goes as its square. It isn't a mobility, and says nothing of scattering between other states. It's left out where the dopant mixes them strongly with further levels. Levels are from the doped cell's valence edge, and their ranges are over the k-points that were run. The dopant's own are the states with over a quarter of their weight on it, within the energies that were looked at.", "known_error": "The masses missed our check against measured plasma energies: for 10 pairs of host and dopant, HSE06's median error was 32%, and the meta-GGAs' 19 to 34%. In HSE06, Mo in In₂O₃ got no mass, and counts as a miss. P in Ge was within 1%, Sn in In₂O₃ about 10% too light, C in GaAs 45% too heavy, and Nb in SrTiO₃ 65% too light. Two labs' masses for Al in ZnO themselves differ by a factor of 1.8. The rise of the absorption edge, or of the Fermi level over the valence edge, missed our check: for 10 donors in oxides and GaN, HSE06's was always above the measured one, by a median of 0.24 eV, or 82%, and the meta-GGAs' by 0.23 to 0.29 eV. It had the right order in 39 of the 41 pairs of one lab's samples that differ by over 0.05 eV. The gap's narrowing by carriers missed our check: for Si in β-Ga₂O₃ and Zn in GaAs, HSE06 gave only about 12% of that inferred from measurements, and the meta-GGAs about 5%. Which of a dopant's carriers are bound, and its own levels, weren't checked against measurements, and one dopant in a cell can't be a mixture of charge states. Mo on 6.25% of In₂O₃'s In sites has no free electrons here in HSE06, though measured Mo-doped films have 2 to 5×10²⁰ cm⁻³. In our tests on F in ZnO and Al in Si, a cutoff of 620 eV with finer grids moved the meta-GGAs' change of gap, Fermi level and mass by at most 1%. For Al in 54 atoms of Si, a finer k-mesh moved HSE06's by 3%, 1% and under 1%. The array's shape matters. For 147 dopants in two shapes of cell, scaled to one concentration, r²SCAN's change of gap differed by a median of 0.012 eV (28% of it), and for one in ten by over 0.04 eV, or more than its own size. Between two shapes of cell, for 120 donors and acceptors in r²SCAN, the dopant's effect on the Fermi level differed by a median of 0.006 eV (2% of its depth), and for one in ten by over 0.04 eV (9%). Its effect on the mass differed by under 4% of the mass for nine in ten. ", "HSE06, a screened hybrid": {"k_mesh": "2×2×2, shifted off Γ", "spin": "It was started with a moment, and the array's moments are all parallel. An edge's level is the two spins' mean.", "outcome": "Each dopant gives 1 free electron to the host's conduction band, or 1.3×10²¹ cm⁻³.", "moment_bohr_magnetons": {"cell": 1.03, "in_the_dopant's_sphere": 0.93, "in_its_neighbours'": -0.03}, "undoped_gap_eV": 3.844, "gap_change_eV": -0.063, "conduction_edge": {"shift_eV": -0.113, "weight_kept_percent": 93, "on_the_dopant_percent": 2.3, "minority_spin_over_majority_eV": 0.016}, "valence_edge": {"shift_eV": -0.05, "weight_kept_percent": 89, "on_the_dopant_percent": 0.1, "minority_spin_over_majority_eV": 0.0}, "free_electrons": {"with_the_dopant": {"fermi_level_above_the_conduction_edge_eV": 1.097, "fermi_level_above_the_valence_edge_eV": 4.877, "absorption_edge's_rise_eV": 1.046, "optical_mass_in_electron_masses": 0.486, "unscreened_plasma_energy_eV": 1.94}, "undoped_in_a_uniform_background": {"gap_change_eV": -0.164, "fermi_level_above_the_conduction_edge_eV": 1.144, "absorption_edge's_rise_eV": 0.993, "optical_mass_in_electron_masses": 0.473, "unscreened_plasma_energy_eV": 1.96}, "undoped_with_rigid_bands": {"fermi_level_above_the_conduction_edge_eV": 1.103, "absorption_edge's_rise_eV": 1.116, "optical_mass_in_electron_masses": 0.488, "optical_mass_by_axis": {"along a": 0.479, "along b": 0.496, "along c": 0.488}, "unscreened_plasma_energy_eV": 1.93, "states_at_the_fermi_level_per_eV_cm3": 2.2e+21}}, "band_at_the_fermi_surface": {"slope_over_the_undoped_band's": 1.0, "with_only_the_seven_nearest_put_down_to_the_array": 1.0, "with_the_array's_own_slowing": 0.99, "weight_kept_percent": 93, "on_the_dopant_percent": 3.4, "mostly_in_its_shell": "f", "on_the_replaced_atom_when_undoped_percent": 1.9}, "scattering_potential_for_electrons_eV_ang3": 24.0, "impurity_bands_in_the_gap": [{"spin": "majority", "mean_eV": 2.45, "range_eV": [2.45, 2.45], "filled_percent": 100, "on_the_dopant_percent": 99, "on_its_neighbours_percent": 0, "can_hold_electrons": 1}], "dopant's_own_levels": [{"shell": "f", "lies": "in the gap", "spin": "majority", "mean_eV": 2.45, "range_eV": [2.45, 2.45], "filled_percent": 100, "on_the_dopant_percent": 99}, {"shell": "f", "lies": "in the conduction band", "spin": "majority", "mean_eV": 6.31, "range_eV": [6.06, 6.46], "filled_percent": 0, "on_the_dopant_percent": 35}, {"shell": "f", "lies": "in the conduction band", "spin": "minority", "mean_eV": 7.26, "range_eV": [7.06, 7.4], "filled_percent": 0, "on_the_dopant_percent": 56}], "energies_looked_at_eV": [-1.2, 7.3]}, "r²SCAN, a meta-GGA": {"k_mesh": "3×3×3, through Γ", "spin": "It was started with a moment, and the array's moments are all parallel. An edge's level is the two spins' mean.", "outcome": "Each dopant gives 1 free electron to the host's conduction band, or 1.3×10²¹ cm⁻³.", "moment_bohr_magnetons": {"cell": 1.01, "in_the_dopant's_sphere": 0.89, "in_its_neighbours'": -0.03}, "undoped_gap_eV": 2.658, "gap_change_eV": 0.068, "conduction_edge": {"shift_eV": 0.029, "weight_kept_percent": 90, "on_the_dopant_percent": 3.5, "minority_spin_over_majority_eV": 0.017}, "valence_edge": {"shift_eV": -0.04, "weight_kept_percent": 89, "on_the_dopant_percent": 0.1, "minority_spin_over_majority_eV": 0.0}, "free_electrons": {"with_the_dopant": {"fermi_level_above_the_conduction_edge_eV": 1.032, "fermi_level_above_the_valence_edge_eV": 3.759, "absorption_edge's_rise_eV": 1.111, "optical_mass_in_electron_masses": 0.548, "unscreened_plasma_energy_eV": 1.82}, "undoped_in_a_uniform_background": {"gap_change_eV": -0.03, "fermi_level_above_the_conduction_edge_eV": 1.101, "absorption_edge's_rise_eV": 1.082, "optical_mass_in_electron_masses": 0.504, "unscreened_plasma_energy_eV": 1.9}, "undoped_with_rigid_bands": {"fermi_level_above_the_conduction_edge_eV": 1.096, "absorption_edge's_rise_eV": 1.106, "optical_mass_in_electron_masses": 0.505, "optical_mass_by_axis": {"along a": 0.496, "along b": 0.516, "along c": 0.505}, "unscreened_plasma_energy_eV": 1.9, "states_at_the_fermi_level_per_eV_cm3": 2.3e+21}, "rigid_bands'_change_with_spin_orbit_coupling": {"fermi_level's_depth_eV": 0.0, "optical_mass_percent": 0}}, "band_at_the_fermi_surface": {"slope_over_the_undoped_band's": 0.92, "with_only_the_seven_nearest_put_down_to_the_array": 0.92, "with_the_array's_own_slowing": 0.91, "weight_kept_percent": 85, "on_the_dopant_percent": 12.0, "mostly_in_its_shell": "f", "on_the_replaced_atom_when_undoped_percent": 1.9}, "scattering_potential_for_electrons_eV_ang3": 36.0, "dopant's_own_levels": [{"shell": "f", "lies": "in the conduction band", "spin": "majority", "mean_eV": 3.33, "range_eV": [3.29, 3.41], "filled_percent": 100, "on_the_dopant_percent": 88}, {"shell": "f", "lies": "in the conduction band", "spin": "majority", "mean_eV": 4.83, "range_eV": [4.29, 5.33], "filled_percent": 0, "on_the_dopant_percent": 88}, {"shell": "f", "lies": "in the conduction band", "spin": "minority", "mean_eV": 5.38, "range_eV": [4.64, 6.3], "filled_percent": 0, "on_the_dopant_percent": 81}, {"shell": "d", "lies": "in the conduction band", "spin": "majority", "mean_eV": 6.18, "range_eV": [6.03, 6.52], "filled_percent": 0, "on_the_dopant_percent": 50}], "energies_looked_at_eV": [-1.2, 6.2]}, "TASK, a meta-GGA made for band gaps": {"k_mesh": "3×3×3, through Γ", "spin": "It was started with a moment, and the array's moments are all parallel. An edge's level is the two spins' mean.", "outcome": "Each dopant gives 1 free electron to the host's conduction band, or 1.3×10²¹ cm⁻³.", "moment_bohr_magnetons": {"cell": 1.03, "in_the_dopant's_sphere": 0.97, "in_its_neighbours'": -0.05}, "undoped_gap_eV": 3.779, "gap_change_eV": 0.008, "conduction_edge": {"shift_eV": -0.03, "weight_kept_percent": 88, "on_the_dopant_percent": 5.3, "minority_spin_over_majority_eV": 0.035}, "valence_edge": {"shift_eV": -0.038, "weight_kept_percent": 89, "on_the_dopant_percent": 0.0, "minority_spin_over_majority_eV": 0.0}, "free_electrons": {"with_the_dopant": {"fermi_level_above_the_conduction_edge_eV": 0.935, "fermi_level_above_the_valence_edge_eV": 4.721, "absorption_edge's_rise_eV": 0.95, "optical_mass_in_electron_masses": 0.621, "unscreened_plasma_energy_eV": 1.71}, "undoped_in_a_uniform_background": {"gap_change_eV": -0.095, "fermi_level_above_the_conduction_edge_eV": 1.032, "absorption_edge's_rise_eV": 0.945, "optical_mass_in_electron_masses": 0.511, "unscreened_plasma_energy_eV": 1.89}, "undoped_with_rigid_bands": {"fermi_level_above_the_conduction_edge_eV": 1.021, "absorption_edge's_rise_eV": 1.029, "optical_mass_in_electron_masses": 0.515, "optical_mass_by_axis": {"along a": 0.502, "along b": 0.531, "along c": 0.513}, "unscreened_plasma_energy_eV": 1.88, "states_at_the_fermi_level_per_eV_cm3": 2.3e+21}}, "band_at_the_fermi_surface": {"slope_over_the_undoped_band's": 0.84, "with_only_the_seven_nearest_put_down_to_the_array": 0.83, "with_the_array's_own_slowing": 0.82, "weight_kept_percent": 73, "on_the_dopant_percent": 25.0, "mostly_in_its_shell": "f", "on_the_replaced_atom_when_undoped_percent": 2.1}, "dopant's_own_levels": [{"shell": "f", "lies": "in the conduction band", "spin": "majority", "mean_eV": 4.12, "range_eV": [4.11, 4.13], "filled_percent": 100, "on_the_dopant_percent": 99}, {"shell": "f", "lies": "in the conduction band", "spin": "majority", "mean_eV": 4.81, "range_eV": [4.62, 4.84], "filled_percent": 3, "on_the_dopant_percent": 76}, {"shell": "f", "lies": "in the conduction band", "spin": "majority", "mean_eV": 5.3, "range_eV": [4.99, 5.74], "filled_percent": 0, "on_the_dopant_percent": 93}, {"shell": "f", "lies": "in the conduction band", "spin": "minority", "mean_eV": 6.1, "range_eV": [5.6, 6.9], "filled_percent": 0, "on_the_dopant_percent": 86}, {"shell": "d", "lies": "in the conduction band", "spin": "majority", "mean_eV": 7.01, "range_eV": [6.8, 7.26], "filled_percent": 0, "on_the_dopant_percent": 61}], "energies_looked_at_eV": [-1.2, 7.3], "notes": ["The mass with the dopant is rough, and may change much with the cell, since the band keeps only 55% of its weight at the sampled k-points."]}, "LAK, a meta-GGA made for gaps and bonding": {"k_mesh": "3×3×3, through Γ", "spin": "It was started with a moment, and the array's moments are all parallel. An edge's level is the two spins' mean.", "outcome": "Each dopant gives 1 free electron to the host's conduction band, or 1.3×10²¹ cm⁻³.", "moment_bohr_magnetons": {"cell": 1.02, "in_the_dopant's_sphere": 1.0, "in_its_neighbours'": -0.04}, "undoped_gap_eV": 2.852, "gap_change_eV": 0.085, "conduction_edge": {"shift_eV": 0.046, "weight_kept_percent": 89, "on_the_dopant_percent": 4.7, "minority_spin_over_majority_eV": 0.021}, "valence_edge": {"shift_eV": -0.039, "weight_kept_percent": 89, "on_the_dopant_percent": 0.0, "minority_spin_over_majority_eV": 0.0}, "free_electrons": {"with_the_dopant": {"fermi_level_above_the_conduction_edge_eV": 1.016, "fermi_level_above_the_valence_edge_eV": 3.953, "absorption_edge's_rise_eV": 1.109, "optical_mass_in_electron_masses": 0.552, "unscreened_plasma_energy_eV": 1.82}, "undoped_in_a_uniform_background": {"gap_change_eV": -0.011, "fermi_level_above_the_conduction_edge_eV": 1.086, "absorption_edge's_rise_eV": 1.083, "optical_mass_in_electron_masses": 0.504, "unscreened_plasma_energy_eV": 1.9}, "undoped_with_rigid_bands": {"fermi_level_above_the_conduction_edge_eV": 1.084, "absorption_edge's_rise_eV": 1.092, "optical_mass_in_electron_masses": 0.505, "optical_mass_by_axis": {"along a": 0.496, "along b": 0.513, "along c": 0.505}, "unscreened_plasma_energy_eV": 1.9, "states_at_the_fermi_level_per_eV_cm3": 2.3e+21}}, "band_at_the_fermi_surface": {"slope_over_the_undoped_band's": 0.92, "with_only_the_seven_nearest_put_down_to_the_array": 0.91, "with_the_array's_own_slowing": 0.91, "weight_kept_percent": 84, "on_the_dopant_percent": 13.0, "mostly_in_its_shell": "f", "on_the_replaced_atom_when_undoped_percent": 2.0}, "scattering_potential_for_electrons_eV_ang3": 41.0, "dopant's_own_levels": [{"shell": "f", "lies": "in the conduction band", "spin": "majority", "mean_eV": 3.23, "range_eV": [3.23, 3.24], "filled_percent": 100, "on_the_dopant_percent": 99}, {"shell": "f", "lies": "in the conduction band", "spin": "majority", "mean_eV": 4.63, "range_eV": [4.46, 5.06], "filled_percent": 0, "on_the_dopant_percent": 82}, {"shell": "f", "lies": "in the conduction band", "spin": "majority", "mean_eV": 5.54, "range_eV": [5.37, 5.79], "filled_percent": 0, "on_the_dopant_percent": 86}, {"shell": "f", "lies": "in the conduction band", "spin": "minority", "mean_eV": 5.67, "range_eV": [4.85, 6.88], "filled_percent": 0, "on_the_dopant_percent": 80}, {"shell": "d", "lies": "in the conduction band", "spin": "majority", "mean_eV": 6.31, "range_eV": [6.17, 6.7], "filled_percent": 0, "on_the_dopant_percent": 53}], "energies_looked_at_eV": [-1.2, 6.4]}, "agreement": "The methods agree on the number of free carriers. At the undoped lattice the gap narrows in HSE06, and widens in r²SCAN and LAK, and changes by no more than 0.01 eV in TASK. Against the rigid bands', the optical mass changes by no more than 8% in HSE06, and rises in r²SCAN, TASK and LAK. That difference may be due to the correction for the array, rather than to the functionals."}, "run_times": ["PBEsol relaxation of a doped cell in VASP, 12 runs (32 to 64 atoms): 241 to 3,352 s each on 8 vCPUs (AMD EPYC, Intel Xeon).", "r²SCAN relaxation of a doped cell in VASP, 9 runs (32 to 64 atoms): 1,308 to 9,616 s each on 32 vCPUs (AMD EPYC, Intel Xeon).", "r²SCAN bands of the doped cell in VASP (64 atoms): 983 s on 32 vCPUs (AMD EPYC).", "r²SCAN bands of the undoped cell in VASP (64 atoms): 362 s on 32 vCPUs (Intel Xeon).", "r²SCAN bands of the undoped cell with carriers in a uniform background in VASP (64 atoms): 513 s on 32 vCPUs (Intel Xeon).", "TASK bands of the doped cell in VASP (64 atoms): 1,002 s on 32 vCPUs (Intel Xeon).", "TASK bands of the undoped cell in VASP (64 atoms): 498 s on 32 vCPUs (AMD EPYC).", "TASK bands of the undoped cell with carriers in a uniform background in VASP (64 atoms): 613 s on 32 vCPUs (AMD EPYC).", "LAK bands of the doped cell in VASP (64 atoms): 1,066 s on 32 vCPUs (Intel Xeon).", "LAK bands of the undoped cell in VASP (64 atoms): 369 s on 32 vCPUs (AMD EPYC).", "LAK bands of the undoped cell with carriers in a uniform background in VASP (64 atoms): 473 s on 32 vCPUs (AMD EPYC).", "HSE06 bands of the doped cell in VASP (64 atoms): 7,804 s on 32 vCPUs (AMD EPYC).", "HSE06 bands of the undoped cell in VASP (64 atoms): 3,772 s on 32 vCPUs (Intel Xeon).", "HSE06 bands of the undoped cell with carriers in a uniform background in VASP (64 atoms): 2,348 s on 32 vCPUs (AMD EPYC).", "r²SCAN stress of the doped cell in VASP (64 atoms): 1,494 s on 32 vCPUs (AMD EPYC).", "r²SCAN stress of the undoped cell in VASP (64 atoms): 757 s on 16 vCPUs (AMD EPYC)."]}